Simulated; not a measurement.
{"formula": "ScSb3S6", "space_group": "P2_1/m", "property": "orbital make-up of the electronic states", "method": {"name": "r²SCAN+rVV10, with Löwdin's projections of the states", "program": "our DFT code", "known_error": "In our tests on 61 crystals, our DFT code and VASP agreed within 0.05 eV on a centre and 1 point on a share nine times in ten, but another choice of orbitals often changes a share by 10 to 60% of itself, and typically moves a centre by 0.1 eV, or by 0.3 for an early metal's d and 0.7 for a metal's p."}, "notes": ["Our DFT code projects the states on free atoms' orbitals, made orthogonal by Löwdin's method, and our own script averages over energy, so counts and shares are approximate.", "A shell's centre is the mean energy of the middle 80% of its filled states, over all its element's atoms, and its marks are the means around their 10% and 90% points. Its count includes its share of the bonds, so a formally empty shell has one too.", "Energies are from the valence-band top, and states are counted down to −17 eV. A shell may have gaps between its marks, so its centre is a mean and needn't be a level. Weight in a distant band can pull a mark far out, and the centre too.", "The shares of the highest filled and the lowest empty state are means over any states that are degenerate with them. Those within 0.3 eV can differ, since a flatter band nearby can outweigh that state.", "The rest of the states lies in shells that aren't named, such as most elements' outer s, or in no orbital, as between the atoms. Most metals' empty p shells aren't projected on, so their neighbours' counts and shares take in part of that weight.", "The d shell of Sc is wide enough to take in part of the neighbours' states, so its weight in the filled states can be too high.", "These states are calculated without spin–orbit coupling, which would split Sb 5p.", "The remaining notes are on the crystal's structure and ground state.", "Without spin–orbit coupling, a narrow gap in r²SCAN+rVV10 of a compound of Sb, Te, Hg or Tl can be too wide as well as too narrow."], "values": {"filled_shells": {"Sc 3d": {"electrons_per_atom": 1.6, "centre_eV": null, "lower_mark_eV": null, "upper_mark_eV": -1.2}, "Sb 5s": {"electrons_per_atom": 1.8, "centre_eV": -8.63, "lower_mark_eV": -14.2, "upper_mark_eV": -1.8}, "Sb 5p": {"electrons_per_atom": 2.4, "centre_eV": null, "lower_mark_eV": null, "upper_mark_eV": -1.7}, "S 3p": {"electrons_per_atom": 4.6, "centre_eV": -3.07, "lower_mark_eV": -6.2, "upper_mark_eV": -1.2}}, "shares_within_0.3_eV_of_the_valence_band_top_percent": {"S 3p": 73, "Sb 5p": 12, "Sb 5s": 10, "Sc 3d": 2, "the rest": 3}, "shares_within_0.3_eV_of_the_conduction_band_bottom_percent": {"Sb 5p": 45, "S 3p": 19, "Sc 3d": 15, "Sb 5s": 6, "the rest": 14}, "shares_of_the_highest_filled_state_percent": {"S 3p": 76, "Sb 5p": 12, "Sb 5s": 7, "Sc 3d": 2, "the rest": 3}, "shares_of_the_lowest_empty_state_percent": {"Sb 5p": 45, "S 3p": 23, "Sc 3d": 9, "Sb 5s": 9, "the rest": 15}}, "structure": {"cell": {"a": 10.998, "b": 3.721, "c": 11.532, "beta": 97.74}, "sites": [["Sc", "2e", 0.1814, 0.25, 0.0227], ["Sb", "2e", 0.3367, 0.25, 0.4043], ["Sb", "2e", 0.5734, 0.25, 0.1648], ["Sb", "2e", 0.9869, 0.25, 0.7122], ["S", "2e", 0.1138, 0.25, 0.4342], ["S", "2e", 0.2728, 0.25, 0.7954], ["S", "2e", 0.6306, 0.25, 0.4496], ["S", "2e", 0.6298, 0.25, 0.9667], ["S", "2e", 0.7981, 0.25, 0.8036], ["S", "2e", 0.9544, 0.25, 0.1003]], "relaxed_in": "r²SCAN+rVV10", "starting_structure": "a calculated one from the Alexandria database"}, "ground_state": {"method": "r²SCAN+rVV10", "program": "our DFT code", "energy_above_hull_meV_per_atom": 50, "magnetic_order": "none"}, "notes_on_the_results": {"notes": ["Part of Sc 3d lies far down, among the s bands, which pull its lower mark down to −9.7 eV, and can pull its centre too, which comes out at −2.94 eV, so neither is given as a value.", "Part of Sb 5p lies far down, among the s bands, which pull its lower mark down to −12.8 eV, and can pull its centre too, which comes out at −4.87 eV, so neither is given as a value."]}, "run_times": {"this_property": ["Our DFT code, r²SCAN+rVV10 single point with density of states (20 atoms, 72 k-points, 375-point k-mesh for the density of states): 49 s on 16 vCPUs (AMD EPYC)."]}}